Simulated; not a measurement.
{"formula": "WB4", "space_group": "P6_3/mmc", "property": "the elastic constants, and the bulk, shear and Young's moduli", "method": {"name": "small strains, starting from the crystal as relaxed in vdW-DF3-opt2", "program": "VASP 6.6.1", "run_in": "vdW-DF3-opt2", "as_run": ["VASP strained the relaxed crystal, in vdW-DF3-opt2."], "in_general": "The cell is strained slightly along each independent direction, its atoms are relaxed, and the elastic constants are read from the stresses, in the ground state's own method and magnetic order. The moduli are Hill's means for a dense polycrystal at 0 K. They say how a perfect crystal gives at first, and nothing of when it yields or breaks. Our DFT code, VASP or ABINIT gives the forces and stresses, and our own scripts fit the constants to them. Outside our DFT code they also relax the atoms, and they correct VASP's stress for its cutoff.", "caveats": ["Two compounds called WB₄ have this group. This is the stoichiometric one, made under high pressure, and a model of the usual one, which is about WB₄.₂, is calculated apart."]}, "notes": ["VASP strained the relaxed crystal, in vdW-DF3-opt2."], "structure": {"cell": {"a": 2.947, "c": 10.985}, "sites": [["W", "2c", "1/3", "2/3", 0.25], ["B", "4f", "1/3", "2/3", 0.0458], ["B", "4f", "1/3", "2/3", 0.611]], "relaxed_in": "vdW-DF3-opt2", "starting_structure": "a calculated one from the Open Quantum Materials Database"}, "values": {"bulk_modulus_in_GPa": 299, "shear_modulus_in_GPa": 210, "Young's_modulus_in_GPa": 510}, "notes_on_the_results": {"notes": ["Elastic constants in GPa (atoms relaxed under strains of about 2%, x along a and y in the plane of a and b): C₁₁ = 560, C₁₂ = 125, C₁₃ = 105, C₃₃ = 974, C₄₄ = 151.", "A polycrystal, by Hill's mean: bulk modulus 299 GPa, shear modulus 210 GPa, Young's modulus 510 GPa, Poisson's ratio 0.22."]}, "run_times": {"this_calculation": ["The learned potential PET-OMat, finite-difference Hessian to precondition DFT's relaxation, 4 runs (10 atoms): 10 s each on 4 vCPUs (AMD EPYC), summing to 40 s.", "VASP, vdW-DF3-opt2 relaxation in a fixed cell for the elastic constants, 4 runs (10 atoms, 2,400 k-points): from 2.5 min (2 steps) to 13 min (5 steps) on 16 vCPUs (AMD EPYC), summing to 29 min.", "Together these used 7.7 vCPU-hours."]}}